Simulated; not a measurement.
{"formula": "AlV4S8", "space_group": "F-43m", "property": "relaxed structure and ground state", "method": {"name": "LAK", "program": "VASP 6.6.1", "in_general": "The crystal is relaxed with density functional theory in VASP, a plane-wave PAW code, using LAK, a meta-GGA functional, with spin. DFT starts from a learned potential's guess (PET-MAD or PET-OMat) where that lies near the starting structure, and from the starting structure too where the guess goes far. A few collinear magnetic orders are tried wherever a moment survives, and the relaxation keeps the starting symmetry unless such an order lowers it. All this is at 0 K, for perfectly ordered crystals, without zero-point energy, spin–orbit coupling, a Hubbard U or long-range dispersion forces. VASP gives the energies, forces and stresses, and our own optimiser moves the atoms and the cell, with the stress corrected for the finite cutoff."}, "caution": "Some of these results are doubtful; see the notes after them.", "structure": {"cell": {"a": 9.937}, "sites": [["Al", "4a", 0, 0, 0], ["V", "16e", 0.3892, 0.3892, 0.3892], ["S", "16e", 0.1327, 0.1327, 0.1327], ["S", "16e", 0.6239, 0.6239, 0.6239]], "relaxed_in": "LAK", "starting_structure": "a calculated one from the Materials Project", "before_relaxation": {"space_group": "F-43m", "cell": {"a": 9.713}, "sites": [["Al", "4a", 0, 0, 0], ["V", "16e", 0.3944, 0.3944, 0.3944], ["S", "16e", 0.1354, 0.1354, 0.1354], ["S", "16e", 0.6293, 0.6293, 0.6293]]}}, "values": {"volume_Å3_per_atom": 18.87, "density_g_per_cm3": 3.3, "formation_energy_eV_per_atom": -1.213, "band_gap_eV": 0.27, "least_direct_gap_eV": 0.27, "magnetic_order": "ferromagnetic", "net_spin_moment_μB_per_formula_unit": 7.0, "largest_atomic_spin_moment_μB": 1.6}, "notes_on_the_results": {"notes": ["Relaxed AlV₄S₈: space group F-43m, 13 atoms in the primitive cell, 18.87 Å³ per atom, 3.30 g/cm³", "Neighbours: Al has 4 S at 2.28 Å [AlS₄ tetrahedron]. V has 6 S (3 at 2.34 and 3 at 2.57 Å) and 3 V at 3.11 Å [VS₆ octahedron, angles 80 to 96°]. S1 has 1 Al at 2.28 Å and 3 V at 2.57 Å. S2 has 3 V at 2.34 Å.", "Formation energy: −1.213 eV per atom, from fcc Al (space group Fm-3m), bcc V (space group Im-3m, antiferromagnetic in LAK, unlike the real metal) and orthorhombic S₈ (space group Fddd).", "Magnetism: ferromagnetic, with a net moment of 7.00 μB per formula unit (μ₀M = 0.333 T). The moments within atomic spheres, whose radii are about 0.4 of each atom's shortest bond and so grow with it, are V 1.60, S1 −0.05, S2 −0.12 μB.", "This is the lowest state found from six collinear starts. On the structure to which parallel spins first relaxed, rougher runs with fewer k-points give the states these energies in meV per V, by the share of V–V pairs that are opposed: parallel (1.2 μB on V), 0; none at 2.94 Å, 2/3 at 4.01 Å and 2/3 at 6.04 Å (1.2 μB on V), +8.3; 2/3 at 2.94 Å, none at 4.01 Å and 2/3 at 6.04 Å (1.3 μB on V), +99; 2/3 at 2.94 Å, 2/3 at 4.01 Å and 1/3 at 6.04 Å (1.2 μB on V), +108. With each relaxed and with the full k-points, the best other state lies 93 meV per V higher. The list leaves out further states, from +111 up.", "Parallel spins gain 101 meV per V by a distortion that changes the crystal's symmetry, to which an opposed order led.", "That distortion strains the crystal by up to 0.6% and shifts atoms by up to 0.06 Å, which is averaged out in the structure above. Before that averaging, V has 6 S at 2.32 to 2.58 Å.", "Another order, which lay 8.3 meV per V above parallel spins in the rougher runs, has no final run on this state's structure. So their lead may be smaller, and none is counted.", "Band gap (LAK): 0.27 eV, direct, at W. Both edges belong to the majority spin."], "on_the_method": {"caveats": ["Another order, which lay 8.3 meV per V above parallel spins in the rougher runs, has no final run on this state's structure. So their lead may be smaller, and none is counted."]}}, "run_times": {"this_calculation": ["VASP, LAK single point, 7 runs (13 atoms): from 2.7 min (5×5×5 k-mesh, light settings) to 26 min (5×5×5 k-mesh, spin-polarised, light settings) on 4 vCPUs, summing to 86 min.", "VASP, LAK single point, 10 runs (26 atoms, spin-polarised): from 8.0 min to 76 min (both of those: 64 k-points, light settings) on 16 vCPUs, summing to 3.6 h.", "The learned potential PET-OMat, finite-difference Hessian to precondition DFT's relaxation, 5 runs: from 8 s (13 atoms) to 16 s (26 atoms) on 4 vCPUs, summing to 60 s.", "VASP, LAK relaxation, 3 runs (spin-polarised): from 8.3 min (13 atoms, 5×5×5 k-mesh, 4 steps) to 2.6 h (26 atoms, 75 k-points, 5 steps) on 16 vCPUs (AMD EPYC), summing to 3.4 h.", "VASP, LAK relaxation, 2 runs (26 atoms, spin-polarised): 46 min (36 k-points, 6 steps) and 2.1 h (75 k-points, 9 steps) on 32 vCPUs.", "VASP, LAK single point with band energies (13 atoms, 75 k-points, bands at 64 k-points, spin-polarised): 11 min on 16 vCPUs (AMD EPYC).", "Together these used 214 vCPU-hours."]}}